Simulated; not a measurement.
{"formula": "Li8TaNb7O24", "space_group": "R3", "property": "Seebeck coefficient against doping and temperature", "of": {"carriers": "electrons"}, "method": {"name": "Boltzmann equation at a constant relaxation time, on HSE06's bands with spin–orbit coupling, as our own script fitted them to its levels and r²SCAN's", "program": "The DFT code and BoltzTraP2 26.3.1"}, "notes": ["But for a few atoms, the crystal's cell is nearly 4 copies of a smaller one. The smaller cell's bands and phonon branches are folded into this one's zone, so a gap may be direct, or a state or mode lie at Γ, only by that folding.", "BoltzTraP2 interpolated the bands from 146 k-points that symmetry leaves distinct, and misses further points near the edges by about 3 meV.", "Each mass is that of one parabolic band with as many electrons and the same conductivity or Seebeck coefficient.", "The values without an axis are for grains of all orientations side by side.", "While one sign of carrier conducts, the coefficient depends on how the relaxation time changes with energy, and not on its length. The second set of values has scattering in proportion to the density of states, which in doped crystals missed measurements by more, nearly always falling short, and sometimes had the wrong sign.", "Doping only moves the Fermi level in the static crystal's bands, which is crude at 10²¹ per cm³. Phonon drag and polarons are left out, and whether the crystal can be so doped or so heated isn't calculated.", "The remaining notes are on the crystal's structure and ground state.", "In a wide-gap oxide of Ti, V, Nb, Ta, Mo or W, the gap in r²SCAN is typically 0 to 15% below the measured edge of absorption, by our tests."], "caution": "Some of these results are doubtful; see the notes after them.", "values": {"net_doping_per_cm3": [1e+18, 1e+19, 1e+20, 1e+21], "seebeck_coefficient_microvolt_per_K": {"300 K": [-712, -514, -320, -153], "600 K": [-806, -608, -410, -218], "900 K": [-838, -640, -442, -244]}, "seebeck_coefficient_with_scattering_by_density_of_states_microvolt_per_K": {"300 K": [-624, -426, -236, -90], "600 K": [-745, -547, -351, -172], "900 K": [-802, -604, -406, -215]}, "seebeck_coefficient_by_axis_microvolt_per_K": {"a": {"300 K": [-707, -509, -316, -150], "600 K": [-803, -605, -407, -215], "900 K": [-836, -638, -439, -242]}, "c": {"300 K": [-718, -520, -326, -157], "600 K": [-810, -612, -414, -220], "900 K": [-841, -643, -444, -246]}}, "conductivity_over_relaxation_time_1e18_per_ohm_m_s": {"300 K": [0.012, 0.12, 1.2, 11], "600 K": [0.0099, 0.099, 0.98, 9.4], "900 K": [0.0083, 0.083, 0.83, 8.0]}, "conductivity_over_relaxation_time_by_axis_1e18_per_ohm_m_s": {"a": {"300 K": [0.01, 0.1, 0.99, 8.7], "600 K": [0.008, 0.08, 0.8, 7.5], "900 K": [0.0067, 0.067, 0.66, 6.4]}, "c": {"300 K": [0.016, 0.16, 1.6, 15], "600 K": [0.014, 0.14, 1.4, 13], "900 K": [0.012, 0.12, 1.2, 11]}}, "fermi_level_above_the_conduction_band_bottom_eV": {"300 K": [-0.15, -0.09, -0.02, 0.05], "600 K": [-0.36, -0.24, -0.12, 0.01], "900 K": [-0.59, -0.41, -0.23, -0.04]}, "conductivity_mass_in_electron_masses": {"300 K": [2.3, 2.3, 2.4, 2.6], "600 K": [2.9, 2.9, 2.9, 3.0], "900 K": [3.4, 3.4, 3.4, 3.5]}, "seebeck_mass_in_electron_masses": {"300 K": [5.4, 5.4, 5.6, 6.3], "600 K": [5.6, 5.6, 5.6, 5.6], "900 K": [4.8, 4.8, 4.8, 4.6]}, "highest_power_factor_over_relaxation_time_1e10_W_per_m_K2_s": {"300 K": 25, "600 K": 44, "900 K": 47}, "doping_at_that_power_factor_per_cm3": {"300 K": 1e+21, "600 K": 1e+21, "900 K": 1e+21}, "seebeck_coefficient_at_that_power_factor_microvolt_per_K": {"300 K": -153, "600 K": -218, "900 K": -244}, "gap_of_these_bands_eV": 4.99}, "structure": {"cell": {"a": 10.274, "c": 13.874}, "sites": [["Li", "3a", 0, 0, 0], ["Li", "3a", 0, 0, 0.4978], ["Li", "9b", 0.0001, 0.4999, 0.4984], ["Li", "9b", 0.1666, 0.8326, 0.3323], ["Ta", "3a", 0, 0, 0.7836], ["Nb", "3a", 0, 0, 0.2802], ["Nb", "9b", 0.0021, 0.5017, 0.281], ["Nb", "9b", 0.1666, 0.8334, 0.1135], ["O", "9b", 0.0222, 0.1717, 0.2171], ["O", "9b", 0.022, 0.3508, 0.7168], ["O", "9b", 0.0225, 0.6721, 0.2174], ["O", "9b", 0.0237, 0.8515, 0.7173], ["O", "9b", 0.1494, 0.4777, 0.217], ["O", "9b", 0.1497, 0.6719, 0.7173], ["O", "9b", 0.1616, 0.0185, 0.8834], ["O", "9b", 0.1615, 0.1445, 0.3839]], "relaxed_in": "r²SCAN", "starting_structure": "an ordered model of a disordered alloy, made by putting other elements into a structure from the Materials Project or the Crystallography Open Database and relaxing it with the learned potential PET-OMat"}, "ground_state": {"method": "r²SCAN", "program": "dft", "energy_above_hull_meV_per_atom": 0, "magnetic_order": "none"}, "notes_on_the_results": {"notes": ["The bands are r²SCAN's, corrected by a fit to HSE06's own levels at 36 k-points. Near the edges the fit misses a point that is left out of it by about 3 meV, on average.", "The bands have a gap of 4.99 eV, against a gap of 3.96 eV in r²SCAN with spin–orbit coupling.", "Within 0.3 eV of their bottom, the conduction bands have minima at a point near k = (0.23, 0.23, 0) (one valley, with one spin), at a point near k = (0.02, 0.42, 0.23) (one valley, with one spin, 0.03 eV higher), at a point near k = (0.21, 0.25, 0.02) (one valley, with one spin, 0.07 eV higher), at a point near k = (0.44, −0.42, 0.17) (6 valleys, 0.08 eV higher) and further off at other points. Here k is in the reciprocal axes of the conventional cell. Valleys with a barrier of under 15 meV between them count as one. Where the coupling parts the spins, a valley that is named for a point may lie beside it.", "The highest power factor is sought among the dopings of 10¹⁷ to 10²¹ per cm³ that give the coefficient the carriers' own sign, and leave the Fermi level within 0.5 eV of the gap. At 300, 600 and 900 K it is still rising at one of those limits."], "on_the_method": {"known_error": "In our only tests with gaps over 1 eV in r²SCAN, on three oxides and TiCoSb, whose gaps reach 2.2 eV, it fell short of all 14 measured coefficients, typically by a third."}}, "run_times": {"this_property": ["r²SCAN+SOC single point with band energies, 7 runs (40 atoms, 3×3×3 k-mesh): from 19 s (bands at 3 k-points) to 93 s (bands at 41 k-points) on 16 vCPUs (AMD EPYC), summing to 6.7 min.", "Gaussian-process model of a hybrid's correction to the bands, 3 runs: 2 s each on 4 vCPUs (AMD EPYC), summing to 6 s.", "HSE06+SOC single point with band energies, 4 runs (40 atoms, 3×3×3 k-mesh, bands at 6 k-points, light settings): 15 to 22 min each on 8 vCPUs (AMD EPYC), summing to 75 min.", "HSE06+SOC single point with band energies (40 atoms, 3×3×3 k-mesh, bands at 6 k-points, light settings): 11 min on 16 vCPUs (AMD EPYC).", "BoltzTraP2, band interpolation and Boltzmann transport (40 atoms, 80 bands, 146 irreducible k-points): 10 s on 4 vCPUs (AMD EPYC).", "BoltzTraP2, band interpolation and search for valleys (40 atoms, 80 bands, 146 irreducible k-points): 3 s on 4 vCPUs (AMD EPYC).", "Together these used 15 vCPU-hours."]}}